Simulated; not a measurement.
{"formula": "Ti5Si", "space_group": "R32", "property": "orbital make-up of the electronic states", "method": {"name": "r²SCAN, with Löwdin's projections of the states", "program": "our DFT code", "known_error": "In our tests on 61 crystals, our DFT code and VASP agreed within 0.05 eV on a centre and 1 point on a share nine times in ten, but another choice of orbitals often changes a share by 10 to 60% of itself, and typically moves a centre by 0.1 eV, or by 0.3 for an early metal's d and 0.7 for a metal's p."}, "notes": ["Our DFT code projects the states on free atoms' orbitals, made orthogonal by Löwdin's method, and our own script averages over energy, so counts and shares are approximate.", "A shell's centre is the mean energy of the middle 80% of its filled states, over all its element's atoms, and its marks are the means around their 10% and 90% points. Its count includes its share of the bonds, so a formally empty shell has one too.", "Energies are from the Fermi level, and states are counted down to −17 eV. A shell may have gaps between its marks, so its centre is a mean and needn't be a level. Weight in a distant band can pull a mark far out, and the centre too.", "Densities of states are of both spins, and are converged to about 5%, except beside narrow peaks and in dips. Those at the Fermi level are averaged over about 0.1 eV, so beside a steep edge they take in its tail.", "The rest of the states lies in shells that aren't named, such as most elements' outer s, or in no orbital, as between the atoms. Most metals' empty p shells aren't projected on, so their neighbours' counts and shares take in part of that weight."], "structure": {"cell": {"a": 5.033, "c": 13.266}, "sites": [["Ti", "6c", 0, 0, 0.1511], ["Ti", "9d", 0.6038, 0, 0], ["Si", "3b", 0, 0, 0.5]], "relaxed_in": "r²SCAN", "starting_structure": "a calculated one from the Materials Project"}, "values": {"filled_shells": {"Ti 3d": {"electrons_per_atom": 3.0, "centre_eV": -1.41, "lower_mark_eV": -3.3, "upper_mark_eV": -0.3}, "Si 3p": {"electrons_per_atom": 3.2, "centre_eV": -3.37, "lower_mark_eV": -4.7, "upper_mark_eV": -1.5}}, "states_at_the_fermi_level_per_eV_per_atom": 0.73, "mean_states_per_eV_per_atom_in_ranges_from_the_fermi_level": {"−1.5 to 0 eV": 1.11, "−0.3 to 0 eV": 0.82, "0 to 0.3 eV": 0.93, "0 to 1.5 eV": 1.19}, "shares_at_the_fermi_level_percent": {"Ti 3d": 89, "Si 3p": 3, "the rest": 8}, "states_at_the_fermi_level_per_eV_per_atom_of_its_element": {"Ti 3d": 0.78, "Si 3p": 0.14}}, "ground_state": {"method": "r²SCAN", "program": "our DFT code", "energy_above_hull_meV_per_atom": 53, "magnetic_order": "none"}, "notes_on_the_results": {"notes": ["Within 1.5 eV of the Fermi level the density of states, per eV and atom and averaged over about 0.1 eV, is highest (1.77) at +1.30 eV. Within 1.5 eV of the Fermi level it is lowest (0.60) at +0.50 eV."]}, "run_times": {"this_property": ["Our DFT code, r²SCAN single point with density of states (6 atoms, 9×9×9 k-mesh, 16×16×16 k-mesh for the density of states): 16 s on 16 vCPUs (AMD EPYC)."]}}